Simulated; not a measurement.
{"formula": "Hf3V2Ga6", "space_group": "Pmmn", "property": "orbital make-up of the electronic states", "method": {"name": "r²SCAN, with Löwdin's projections of the states", "program": "our DFT code", "known_error": "In our tests on 61 crystals, our DFT code and VASP agreed within 0.05 eV on a centre and 1 point on a share nine times in ten, but another choice of orbitals often changes a share by 10 to 60% of itself, and typically moves a centre by 0.1 eV, or by 0.3 for an early metal's d and 0.7 for a metal's p."}, "notes": ["Our DFT code projects the states on free atoms' orbitals, made orthogonal by Löwdin's method, and our own script averages over energy, so counts and shares are approximate.", "A shell's centre is the mean energy of the middle 80% of its filled states, over all its element's atoms, and its marks are the means around their 10% and 90% points. Its count includes its share of the bonds, so a formally empty shell has one too.", "Energies are from the Fermi level, and states are counted down to −17 eV. A shell may have gaps between its marks, so its centre is a mean and needn't be a level. Weight in a distant band can pull a mark far out, and the centre too.", "Densities of states are of both spins, and are converged to about 5%, except beside narrow peaks and in dips. Those at the Fermi level are averaged over about 0.1 eV, so beside a steep edge they take in its tail.", "The rest of the states lies in shells that aren't named, such as most elements' outer s, or in no orbital, as between the atoms. Most metals' empty p shells aren't projected on, so their neighbours' counts and shares take in part of that weight.", "These states are calculated without spin–orbit coupling, which would split Hf 5d."], "caution": "The crystal's structure or ground state is in some doubt; see the notes after the results.", "values": {"filled_shells": {"Hf 5d": {"electrons_per_atom": 3.1, "centre_eV": -2.32, "lower_mark_eV": -6.3, "upper_mark_eV": -0.5}, "V 3d": {"electrons_per_atom": 3.9, "centre_eV": -1.49, "lower_mark_eV": -3.7, "upper_mark_eV": -0.5}, "Ga 4s": {"electrons_per_atom": 1.0, "centre_eV": -6.78, "lower_mark_eV": -10.1, "upper_mark_eV": -3.1}, "Ga 4p": {"electrons_per_atom": 2.3, "centre_eV": -3.31, "lower_mark_eV": -8.0, "upper_mark_eV": -1.0}}, "states_at_the_fermi_level_per_eV_per_atom": 0.41, "mean_states_per_eV_per_atom_in_ranges_from_the_fermi_level": {"−1.5 to 0 eV": 0.66, "−0.3 to 0 eV": 0.4, "0 to 0.3 eV": 0.4, "0 to 1.5 eV": 0.46}, "shares_at_the_fermi_level_percent": {"Hf 5d": 40, "V 3d": 33, "Ga 4p": 21, "Ga 4s": 2, "the rest": 4}, "states_at_the_fermi_level_per_eV_per_atom_of_its_element": {"Hf 5d": 0.6, "V 3d": 0.74, "Ga 4s": 0.017, "Ga 4p": 0.16}}, "structure": {"origin_choice": 2, "cell": {"a": 5.391, "b": 8.807, "c": 7.739}, "sites": [["Hf", "2a", 0.25, 0.25, 0.224], ["Hf", "4e", 0.25, 0.5295, 0.6492], ["V", "4c", 0, 0, 0], ["Ga", "2a", 0.25, 0.25, 0.8675], ["Ga", "2b", 0.25, 0.75, 0.9286], ["Ga", "4e", 0.25, 0.559, 0.275], ["Ga", "4f", 0.0098, 0.25, 0.544]], "relaxed_in": "r²SCAN", "starting_structure": "a calculated one from the Materials Project"}, "ground_state": {"method": "r²SCAN", "program": "our DFT code", "energy_above_hull_meV_per_atom": 6, "magnetic_order": "antiferromagnetic"}, "notes_on_the_results": {"notes": ["Within 1.5 eV of the Fermi level the density of states, per eV and atom and averaged over about 0.1 eV, is highest (0.89) at −1.25 eV. It stays above half of that from −2.53 to −0.43 eV, which reaches beyond those 1.5 eV. Within 1.5 eV of the Fermi level it is lowest (0.33) at +0.35 eV.", "The remaining notes are on the crystal's structure and ground state.", "Only some starts reach its moments, and DFT often gives such a metal moments that the real one lacks, so this one's may not be real."]}, "run_times": {"this_property": ["Our DFT code, r²SCAN single point with density of states (22 atoms, 140 k-points, 864-point k-mesh for the density of states, spin-polarised): 5.2 min on 16 vCPUs (AMD EPYC)."]}}